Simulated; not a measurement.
{"formula": "CdSO4", "space_group": "Pmn2_1", "property": "relaxed structure and ground state", "method": {"name": "revPBE", "program": "dft", "in_general": "The crystal is relaxed with density functional theory in a plane-wave PAW code, using revPBE, a GGA functional, with spin. DFT starts from a learned potential's guess (PET-MAD or PET-OMat) where that lies near the starting structure, and from the starting structure too where the guess goes far. A few collinear magnetic orders are tried wherever a moment survives, and the relaxation keeps the starting symmetry unless such an order lowers it. All this is at 0 K, for perfectly ordered crystals, without zero-point energy, spin–orbit coupling, a Hubbard U or long-range dispersion forces.", "caveats": ["This is the usual orthorhombic CdSO₄. We have no sound structure of the trigonal form that has also been reported."]}, "values": {"volume_Å3_per_atom": 13.75, "density_g_per_cm3": 4.19, "formation_energy_eV_per_atom": -1.194, "band_gap_eV": 2.98, "least_direct_gap_eV": 3.06, "magnetic_order": "none"}, "structure": {"cell": {"a": 6.589, "b": 4.996, "c": 5.013}, "sites": [["Cd", "2a", 0, 0.1183, 0], ["S", "2a", 0, 0.6791, 0.4477], ["O", "2a", 0, 0.3907, 0.3774], ["O", "2a", 0, 0.7096, 0.7429], ["O", "4b", 0.1817, 0.8205, 0.3237]], "relaxed_in": "revPBE", "starting_structure": "a measured one from the Crystallography Open Database", "before_relaxation": {"space_group": "Pmn2_1", "cell": {"a": 6.558, "b": 4.698, "c": 4.719}, "sites": [["Cd", "2a", 0, 0.1416, 0], ["S", "2a", 0, 0.6657, 0.4806], ["O", "2a", 0, 0.36, 0.4203], ["O", "2a", 0, 0.7009, 0.7921], ["O", "4b", 0.1798, 0.8052, 0.3513]]}}, "measured": ["Measured at an unlisted temperature: a = 6.558 Å, b = 4.698 Å and c = 4.719 Å (Zeitschrift für Kristallographie 153, 121, 1980; COD 8103529). The relaxed volume is 13.5% larger. In the measured cell, the relaxed fractional coordinates put every atom within 0.18 Å of its measured place."], "notes_on_the_results": {"notes": ["Relaxed CdSO₄: space group Pmn2_1, 12 atoms in the primitive cell, 13.75 Å³ per atom, 4.19 g/cm³", "Neighbours: Cd has 6 O at 2.30 to 2.51 Å. S has 4 O (1 at 1.48, 1 at 1.49 and 2 at 1.52 Å). O1 has 1 S at 1.48 Å and 1 Cd at 2.33 Å (S–O–Cd 139°). O2 has 1 S at 1.49 Å and 1 Cd at 2.41 Å (S–O–Cd 128°). O3 has 1 S at 1.52 Å and 2 Cd at 2.30 and 2.51 Å.", "Formation energy: −1.194 eV per atom, from hcp Cd (space group P6_3/mmc), orthorhombic S₈ (space group Fddd) and O₂ molecules.", "Magnetism: no moments survive from a start with parallel spins.", "Band gap (revPBE): 2.98 eV, indirect, from the zone-boundary point k = (0, 0.5, 0) to Γ. The least direct gap is 3.06 eV, at Γ. Here k is in the reciprocal axes of the conventional cell."]}, "run_times": {"this_calculation": ["revPBE single point, 2 runs (12 atoms): 9 s (72 k-points, spin-polarised) and 9 s (240 k-points) on 4 vCPUs (AMD EPYC).", "revPBE relaxation (12 atoms, 72 k-points, 9 steps): 12 s on 4 vCPUs (AMD EPYC).", "revPBE single point with band energies, 2 runs (12 atoms, 72 k-points): 7 s (bands at 17 k-points) and 13 s (bands at 92 k-points) on 4 vCPUs (AMD EPYC).", "Together these used 3.3 vCPU-minutes."]}}